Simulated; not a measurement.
{"formula": "KTlCuCl3", "space_group": "Cmcm", "property": "electric field gradients and quadrupole couplings", "method": {"name": "r²SCAN+rVV10", "program": "dft", "known_error": "In our tests on 74 crystals, 83 quadrupole couplings of various elements lay typically 10% from the measured ones, and within 25% four times in five, though small ones can be far off."}, "notes": ["The gradients are for atoms at rest. Vzz is the tensor's principal value of largest size. A coupling is the size of eQVzz/h, for the isotope's tabulated quadrupole moment Q (Stone, IAEA, INDC(NDS)-0833, 2021). A site's number counts its element's sites in the structure's order.", "Spin–orbit coupling is left out, which can move the gradients at and beside Tl. In our tests it moved some heavy elements' by next to nothing, and Bi's in Bi₂Se₃ by over half.", "We haven't compared a gradient at Tl with measurement, so the known error doesn't cover it.", "The remaining notes are on the crystal's structure and ground state.", "r²SCAN binds monovalent Cu in halides too weakly against divalent Cu and the metal, by 0.3 to 0.5 eV for each Cu atom in our tests against measurement. So it makes the real CuCl, CuBr and CuI unstable, and halides with less Cu too stable.", "r²SCAN+rVV10 puts Cu's and Ag's filled d levels too high, so such a compound's gap is typically 1 to 2 eV too narrow, and can close.", "With spin–orbit coupling a gap in r²SCAN+rVV10 is usually too narrow, so it needn't be nearer the real one than the gap without."], "caution": "Some of these results are doubtful; see the notes after them.", "values": {"sites": {"K": {"Vzz_1e21_V_per_m2": 0.81, "asymmetry": 0.38, "isotope": "39K", "quadrupole_coupling_size_MHz": 1.18, "highest_NQR_line_MHz": 0.604}, "Tl": {"Vzz_1e21_V_per_m2": -3.15, "asymmetry": 0.5}, "Cu": {"Vzz_1e21_V_per_m2": -3.02, "asymmetry": 0.3, "Vzz_axis": "along c", "isotope": "63Cu", "quadrupole_coupling_size_MHz": 16.1, "highest_NQR_line_MHz": 8.14}, "Cl1": {"Vzz_1e21_V_per_m2": 6.67, "asymmetry": 0.92, "isotope": "35Cl", "quadrupole_coupling_size_MHz": 13.2, "highest_NQR_line_MHz": 7.46}, "Cl2": {"Vzz_1e21_V_per_m2": 6.38, "asymmetry": 0.03, "isotope": "35Cl", "quadrupole_coupling_size_MHz": 12.6, "highest_NQR_line_MHz": 6.3}}}, "structure": {"cell": {"a": 3.949, "b": 20.653, "c": 7.402}, "sites": [["K", "4c", 0, 0.1766, 0.25], ["Tl", "4c", 0, 0.9815, 0.25], ["Cu", "4c", 0, 0.3559, 0.25], ["Cl", "4c", 0, 0.7909, 0.25], ["Cl", "8f", 0, 0.4087, 0.5193]], "relaxed_in": "r²SCAN+rVV10", "starting_structure": "a calculated one, made by putting other elements into a structure from the Materials Project or the Crystallography Open Database and relaxing it with the learned potential PET-OMat"}, "ground_state": {"method": "r²SCAN+rVV10", "program": "dft", "energy_above_hull_meV_per_atom": 10, "magnetic_order": "none"}, "notes_on_the_results": {"notes": ["By Löwdin's projections, Cu's d orbitals hold 9.85 electrons, and dxy + dx²−y² − (dxz + dyz)/2 − dz² is +0.02, with z along the axis of Vzz. These counts move charge from anions to cations, so they compare only between sites with like neighbours, and to about 0.03 electron. A positive imbalance makes Vzz more positive, but uneven p orbitals, which aren't counted, often outweigh it.", "Where the asymmetry is near 1, Vzz's sign and axis say little.", "The remaining notes are on the crystal's structure and ground state.", "The crystal's strongest bonds, judged by their lengths, formed layers before its relaxation, and now form a three-dimensional network."]}, "run_times": {"this_property": ["r²SCAN+rVV10 single point with electric field gradients (12 atoms, 120 k-points): 13 s on 4 vCPUs (AMD EPYC).", "r²SCAN+rVV10 single point (12 atoms, 120 k-points): 17 s on 4 vCPUs (AMD EPYC).", "Together these used 2.0 vCPU-minutes."]}}